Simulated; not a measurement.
{"material": "amorphous Ni₅₀Pd₅₀", "nominal_atomic_percent": {"Ni": 50.0, "Pd": 50.0}, "how_its_cells_were_made": "The learned potential PET-MAD-S 1.6 cooled 6 melts of about 100 atoms (starting temperature 1500 to 1700 K) at 11 to 39 K/ps, with its pressure corrected to DFT's, to 45% of their starting temperature, and then to 300 K in a few ps. VASP, in r²SCAN at one k-point, without spin, then relaxed each glass's atoms and volume at 0 K. So fast a quench leaves more disorder than a real glass has, and the composition may really crystallise or unmix.", "cell": "Number 1 of 6. One cell's values scatter about the glass's.", "atoms_in_the_cell": {"Ni": 50, "Pd": 50}, "structure": {"method": "A learned potential's quench, relaxed in r²SCAN by VASP.", "cubic_cell_side_angstrom": 10.936, "positions_angstrom": {"Ni": [[6.26, 6.88, 5.7], [7.82, 5.18, 6.9], [8.96, 3.44, 10.43], [8.44, 5.9, 4.69], [4.87, 10.66, 9.38], [3.02, 7.03, 9.4], [7.35, 2.06, 4.13], [4.57, 6.44, 3.63], [8.56, 10.91, 4.14], [8.68, 3.66, 5.36], [7.68, 5.64, 0.74], [1.35, 5.19, 2.23], [0.7, 7.39, 2.38], [4.63, 6.75, 7.67], [6.69, 0.58, 7.81], [10.04, 9.4, 5.44], [8.1, 8.42, 4.29], [6.91, 6.65, 3.08], [1.3, 7.11, 0.18], [1.14, 8.56, 9.18], [6.98, 0.97, 10.22], [8.01, 9.87, 6.47], [1.83, 0.23, 2.96], [9.98, 5.68, 10.83], [7.53, 2.71, 8.67], [9.62, 2.32, 3.61], [2.29, 10.63, 9.0], [10.88, 2.89, 5.69], [5.31, 8.23, 9.52], [1.08, 2.75, 3.61], [1.3, 4.67, 10.8], [2.03, 4.15, 5.33], [6.12, 9.83, 0.28], [8.03, 5.3, 9.34], [2.43, 5.96, 7.1], [7.48, 7.65, 10.63], [4.15, 5.4, 5.71], [3.45, 8.88, 8.07], [10.56, 4.72, 3.9], [4.99, 1.06, 0.45], [5.58, 5.11, 1.82], [10.4, 7.26, 4.47], [1.23, 9.44, 1.33], [9.09, 0.97, 9.08], [5.56, 5.98, 10.29], [6.93, 7.08, 8.23], [5.22, 2.18, 9.03], [3.64, 1.55, 2.55], [4.31, 10.23, 2.0], [7.72, 8.6, 1.92]], "Pd": [[0.21, 2.43, 10.1], [8.65, 10.46, 0.49], [1.81, 10.16, 6.61], [6.24, 0.13, 5.26], [5.74, 9.07, 7.03], [4.67, 2.19, 4.67], [10.58, 5.41, 6.29], [9.64, 3.57, 7.96], [7.61, 9.58, 9.05], [10.12, 9.78, 7.9], [10.32, 3.81, 1.54], [3.36, 4.68, 9.23], [8.75, 7.52, 6.53], [5.8, 2.66, 2.31], [3.61, 7.99, 5.63], [4.17, 0.53, 7.15], [10.74, 0.92, 1.75], [9.41, 7.4, 8.98], [4.05, 3.39, 0.44], [6.65, 0.02, 2.51], [10.07, 8.27, 0.36], [0.05, 0.55, 4.71], [3.48, 4.15, 3.22], [1.33, 9.06, 4.27], [3.34, 8.96, 10.85], [2.54, 0.46, 0.47], [2.78, 2.03, 9.29], [1.77, 2.76, 1.34], [0.74, 7.78, 6.74], [0.12, 10.67, 10.25], [1.88, 6.35, 4.43], [5.84, 4.63, 8.23], [5.45, 7.65, 1.28], [8.25, 1.94, 1.4], [0.4, 1.21, 7.71], [3.1, 8.12, 2.57], [8.03, 4.22, 2.79], [5.64, 8.76, 3.89], [2.23, 1.69, 5.62], [3.67, 10.52, 4.5], [9.36, 6.54, 2.31], [3.37, 5.97, 0.88], [6.51, 2.74, 6.47], [6.54, 3.58, 10.81], [1.35, 3.69, 7.72], [10.0, 9.42, 2.8], [3.9, 3.29, 6.99], [6.12, 4.56, 4.53], [8.85, 1.29, 6.41], [0.65, 6.01, 8.85]]}}, "density": {"method": "The volume that VASP's r²SCAN gave after the learned potential's quench.", "known_error": "Against 31 measured amorphous metals it was 3% high on average, and its root-mean-square error in a change was 9%.", "g_per_cm3": 10.5}, "resistivity": {"method": "Calculated by the Kubo–Greenwood formula, in r²SCAN without spin, by our plane-wave PAW DFT code, at 500 eV on a shifted 3×3×3 mesh. The formula's delta function is broadened to a half-width of 0.1 eV at 1/e of its height. The conductivity is averaged over the axes. The structure is VASP's relaxed one, with no thermal motion, so the temperature enters only by the Fermi function. Spin–orbit coupling, localisation beyond the cell, and a real sample's impurities, voids and surfaces are left out.", "known_error": "It narrowly missed our bar on 93 measured amorphous metals with under 40% of Mn, Fe and Co. It was about 10% low on average, and the root-mean-square error of the logarithm was 26% (32% among films), against 53% for one constant. By a split made afterwards, the 71 that are based on transition metals give 21% against 28%, with 83% of clearly different pairs in the right order, where our bar is 85%. All ten that measure over 300 µΩ cm came out at 0.4 to 0.7 of that. Only one of the 93 held nitrogen, and none was a boride or phosphide of an early transition metal.", "cautions": ["Some of these results are doubtful; see the notes after them."], "at_300_k_microohm_cm": 62.5, "at_other_broadenings_microohm_cm": {"0.05 eV": 61.4, "0.2 eV": 69.3, "0.4 eV": 92.4}, "notes_on_the_results": {"cautions": ["In this cell, the program found no broadening at which the conductivity is level at 300 K.", "Among the 16 checked alloys that were calculated at under 100 µΩ cm, one constant did nearly as well as this method (27% against 24%), and so good a conductor can need a larger cell."]}}, "density_of_states": {"method": "Our sums over the same levels, in r²SCAN without spin, by our plane-wave PAW DFT code, each broadened by exp(−x²/s²) with s = 0.15 eV, and counting both spins.", "known_error": "It wasn't checked against measurements. A measured Sommerfeld coefficient is larger than the bare one, by the electrons' coupling to vibrations and spins.", "at_the_fermi_level_per_ev_and_atom": 2.5}, "run_times": ["r²SCAN ground state and Kubo–Greenwood sums in our DFT code (100 atoms): 315 s on 16 vCPUs (AMD EPYC)."]}